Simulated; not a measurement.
{"formula": "AuBe12", "space_group": "I4/mmm", "property": "surface energy and work function", "of": {"face": "(1 1 0)", "terminations": ["2 Be, with 2 Be at 0.77 Å and 2 Be at 1.38 Å beneath it as cut", "2 Be, with 2 Be at 0.61 Å and AuBe2 at 1.82 Å beneath it as cut"]}, "method": {"name": "r²SCAN on a slab", "program": "dft", "known_error": "In our r²SCAN tests, work functions were 0.2 eV too low on average and up to 0.7 (37 faces of 16 crystals), and five elements' mean surface energies within 21% of measurement; compounds' are untested."}, "notes": ["The surface stress is rough: in our test on one face of a metal, it went from 0.8 to 1.9 N/m with the mesh and the thickness.", "The cut breaks 81.6 Be–Be (2.12 to 2.62 Å) and 9.1 Au–Be (2.80 Å) bonds per nm², for the two new faces together.", "The slab's two sides differ, so its energy and stress are their means, and any pair of numbers is in the order of the terminations.", "The slab is bare and stoichiometric. A learned potential (PET-OMat) chose its cut and starting positions, from which r²SCAN relaxed it, with its middle held. A reconstruction may have been missed, and no other thickness was tried.", "The values leave out spin–orbit coupling."], "structure": {"cell": {"a": 7.322, "c": 4.26}, "sites": [["Au", "2a", 0, 0, 0], ["Be", "8f", 0.25, 0.25, 0.25], ["Be", "8i", 0.352, 0, 0], ["Be", "8j", 0.2661, 0.5, 0]], "relaxed_in": "r²SCAN", "starting_structure": "a calculated one from the Materials Project", "slab": {"atoms": 26, "thickness_A": 10.4, "surface_cell": {"a": 4.26, "b": 5.6, "gamma": 67.6}}}, "values": {"mean_surface_energy_J_per_m2": 1.56, "work_function_eV": [4.32, 4.64], "mean_tensile_surface_stress_averaged_over_directions_N_per_m": 3.4, "outer_atoms_move_out_from_slab_middle_A": [{"Be": -0.14}, {"Be": -0.05}]}, "ground_state": {"method": "r²SCAN", "program": "dft", "energy_above_hull_meV_per_atom": 128, "magnetic_order": "none"}, "notes_on_the_results": {"notes": ["Another cut of this face gives 1.67 J/m²."]}, "run_times": {"this_property": ["The learned potential PET-OMat, first guess at the structure, which DFT may not use (13 atoms): 8 s on 4 vCPUs (Intel Xeon).", "The learned potential PET-OMat, screening and relaxations of candidate slabs, 3 runs (at most 112 atoms): from 2.2 min (1 face) to 4.9 min (12 faces) on 16 vCPUs, summing to 10 min.", "r²SCAN relaxation in a fixed cell, 4 runs (cell with vacuum): from 18 s (39 atoms, 45 k-points, 6 steps) to 37 s (39 atoms, 49 k-points, 6 steps) on 16 vCPUs, summing to 1.9 min.", "r²SCAN single point, 8 runs: from 7 s (13 atoms, 1,800 k-points) to 53 s (39 atoms, 100 k-points, cell with vacuum) on 16 vCPUs, summing to 2.9 min.", "Together these used 4.0 vCPU-hours.", "These runs were for 4 cuts of its faces together."]}}